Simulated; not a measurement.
{"step": "Rh(MeCp)(chd)* → Rh(cyclo[C(CH2)CHCHCHCH])(chd)* + H*", "abbreviations": {"MeCp": "methylcyclopentadienyl, C6H7", "chd": "1,3-cyclohexadiene, C6H8"}, "face": "Rh(111)", "about": "Part of a network of reactions for the thermal atomic layer deposition of Rh on itself. The slab was cut from the crystal at rev-vdW-DF2's lattice (a = 3.811 Å), and is 6.6 Å thick, with its lowest 50% of atoms held. In rev-vdW-DF2's tests of this slab with Cl, CO and an adatom, a finer k-mesh than the energies' moved an energy of adsorption by up to 0.01 eV (0.6%), a wider cell (where the site was the same) by 0.04 eV (2.1%), and more held layers by 0.06 eV (3.0%), where the percentages are of those energies' mean size. The clean slab has no moment in rev-vdW-DF2, but r²SCAN+rVV10 has a magnetic state that is 3 meV an atom lower, which isn't used.", "method": "Plane-wave PAW DFT in our DFT code. rev-vdW-DF2 made the structures and vibrations, from starts that learned potentials proposed, and r²SCAN+rVV10, optB88-vdW and RPBE are single points on those structures. optB88-vdW is close kin to rev-vdW-DF2, so their agreement shows little, and RPBE has no dispersion, so it binds large fragments too weakly. A star marks what is adsorbed. Each fragment is alone in its cell on a clean face, where a film that grows is crowded and rough. Energies are electronic, with no zero-point energy unless they say so. The slab is Rh100, with its lowest 50 atoms held, in a cell of 1.57 nm² by 27.5 Å, with a dipole correction. Its k-mesh is 2×2 shifted for structures and 3×3 for energies, which are extrapolated from a Gaussian smearing of 0.2 eV. Each energy had a search for lower electronic states. rev-vdW-DF2's also tested for a magnet, and the other methods have spin only where it found one. Wavenumbers are with the slab held still, so by the reduced mass the stretch of a bond to one of its atoms is too low, by up to about half where that atom is much the lighter. Reactants and products are each at their lowest found, and apart, from runs that aren't among those timed here. For a metal complex that any cycle doses, a whole silane, H2, O2, O3 and N2O, that is only among the forms in which it lands from the gas. Free molecules and solids were relaxed in rev-vdW-DF2 too, in cells and meshes of their own, and each method has one cutoff for them and the slab. Atoms count as bonded within 1.22 times the sum of their covalent radii plus 0.1 Å, and hollows of different stacking aren't told apart.", "search": "The learned potential PET-MAD began 18 scans and 40 guesses with the bonds half made, and refined the lowest, which it also tried at 24 other places. Another learned potential climbed from 32 copies of the lowest tops. DFT tried 3 of the lowest paths, and a lower one may exist. Moves between sites and conformers are taken to be faster than the step. One calculator jumped between all these structures, which is the likely cause of any warning on its trajectory's energy.", "known_errors": ["Against 15 barriers of small molecules on Ru, Rh, Ir and NiAl, derived from measurements (three are those of functionals that match molecular beams, one of them RPBE), the mean absolute error was 0.41 eV (46% of the mean size) in rev-vdW-DF2, 0.50 (55%) in r²SCAN+rVV10, 0.35 (39%) in optB88-vdW and 0.16 (18%) in RPBE. On average rev-vdW-DF2 put the 7 from the gas 0.56 eV (77%) too low, the 5 splittings on the surface 0.29 eV (31%) too low and the 3 recombinations 0.28 eV (22%) too high. In rev-vdW-DF2, 29 differences between them of over 0.2 eV (0.87 on average) were 58% off, and 86% had the right sign. So rev-vdW-DF2 missed our pass mark (0.2 eV and 25%, with differences under 50% off and 85% right in sign). RPBE met it. Trends between faces are barely tested. No measured case had a halogen, a precursor or a large ligand, or was on Mo or a silicide.", "In all 26 whole reactions that were checked against tabulated enthalpies (of metal halides, carbonyls and RuO₄), all four methods put the way from the gaseous precursor to the film too far uphill, by a mean 1.6 to 1.9 eV a molecule (47% to 57% of the mean size). Their spread doesn't show this error, and how it's shared among the steps is unknown.", "A random 162 steps were searched again on PET-MAD alone, about three times as hard and from another seed. In rev-vdW-DF2 its top was over 0.1 eV lower (about 14% of a typical barrier) in 24, and that much higher in 11. Only 10 of the lower ones were converged saddles that lead to the products, and those were at most 0.5 eV lower.", "As a test of the program alone, VASP made r²SCAN+rVV10 single points on the same structures for 1099 steps of smaller fragments without spin. Its barriers differed from our DFT code's by a mean 0.004 eV (0.6% of their mean size), and by at most 0.03."], "outcome": "The top is a saddle that was converged on DFT's forces, with a negative curvature along its mode. DFT relaxations from its two sides gave the structures before and after it. Those could stop at 0.05 eV/Å, so either may be a shelf and no true minimum.", "top_above_the_reactants_eV": {"rev-vdW-DF2": 0.35, "r²SCAN+rVV10": 0.31, "optB88-vdW": 0.45, "RPBE": 0.53, "range": "0.22 eV, 54% of their mean size (0.14 eV without RPBE)"}, "top_above_the_free_molecule_eV": {"rev-vdW-DF2": -1.0, "r²SCAN+rVV10": -1.42, "optB88-vdW": -0.92, "RPBE": 1.04, "range": "2.46 eV, 225% of their mean size (0.50 eV without RPBE)", "signs": "differ, but only by RPBE's"}, "reaction_energy_eV": {"rev-vdW-DF2": -2.24, "r²SCAN+rVV10": -2.54, "optB88-vdW": -2.16, "RPBE": -1.04, "range": "1.50 eV, 75% of their mean size (0.38 eV without RPBE)", "signs": "agree"}, "rates": {"about": "By transition-state theory, at kT/h over the highest in free energy of the top and the two sides, with no tunnelling, diffusion or count of equivalent paths. Where two fragments meet, a constant is per site, and is to be multiplied by both coverages. The adsorbate's atoms vibrate harmonically on a rigid slab, with imaginary modes and those under 50 cm⁻¹ raised to that, which understates the entropy of what is loosely bound.", "°C": [200, 300, 400], "forward": {"rev-vdW-DF2_zero_point_change_to_the_top_eV": -0.13, "rev-vdW-DF2_prefactor_over_the_top_at_300_°C_per_s": "4.3e+12", "log10_rate_constant_per_s": {"rev-vdW-DF2": [10.3, 10.7, 11.1], "r²SCAN+rVV10": [10.7, 11.1, 11.4], "optB88-vdW": [9.2, 9.9, 10.3], "RPBE": [8.4, 9.1, 9.7], "range": [2.3, 2.0, 1.7], "range_without_RPBE": [1.5, 1.2, 1.1]}}, "backward": {"rev-vdW-DF2_zero_point_change_to_the_top_eV": 0.03, "rev-vdW-DF2_prefactor_over_the_top_at_300_°C_per_s": "8.3e+14", "log10_rate_constant_per_s": {"rev-vdW-DF2": [-13.1, -8.1, -4.6], "r²SCAN+rVV10": [-15.9, -10.4, -6.6], "optB88-vdW": [-13.3, -8.3, -4.8], "RPBE": [-2.1, 0.9, 3.1], "range": [13.8, 11.3, 9.7], "range_without_RPBE": [2.8, 2.3, 2.0]}}, "from_the_gas": {"about": "Of an ideal gas that is trapped at every collision, and then either leaves or takes this step, on 15 sites a nm².", "collisions_per_site_and_s_at_10_Pa": [5000.0, 4500.0, 4200.0], "log10_chance_per_collision": {"rev-vdW-DF2": [0.0, 0.0, 0.0], "r²SCAN+rVV10": [0.0, 0.0, 0.0], "optB88-vdW": [0.0, 0.0, 0.0], "RPBE": [-14.5, -12.7, -11.4], "range": [14.5, 12.7, 11.4], "range_without_RPBE": [0.0, 0.0, 0.0]}}}, "in_rev-vdW-DF2": {"apart": {"Rh(MeCp)(chd)*": "C to 1 Rh (×4)", "Rh(cyclo[C(CH2)CHCHCHCH])(chd)*": "Rh to 3 Rh; C to 1 Rh (×7)", "H*": "H to 3 Rh"}, "along_the_path": {"before": {"eV_against_the_top_on_the_structures_mesh": -0.38, "parting_C2–H4_Å": 1.12, "bonded": "C to 1 Rh (×4)"}, "top": {"eV_against_the_top_on_the_structures_mesh": 0.0, "parting_C2–H4_Å": 1.43, "bonded": "C to 1 Rh (×5); H to 1 Rh"}, "after": {"eV_against_the_top_on_the_structures_mesh": -0.76, "parting_C2–H4_Å": 2.47, "bonded": "C to 1 Rh (×5); H to 3 Rh"}}, "at_the_top": {"bonds_to_the_slab_Å": {"C2–Rh(s)": [2.28], "H4–Rh(s)": [1.64], "C7–Rh(s)": [2.21], "C9–Rh(s)": [2.3], "C11–Rh(s)": [2.47], "C13–Rh(s)": [2.25]}, "own_bonds_Å": {"Rh1–C6": 2.26, "C2–C6": 1.48, "Rh1–C7": 2.39, "C6–C7": 1.47, "Rh1–C9": 2.37, "C7–C9": 1.47, "Rh1–C11": 2.23, "C9–C11": 1.46, "Rh1–C13": 2.29, "C6–C13": 1.47, "C11–C13": 1.47, "Rh1–C15": 2.12, "Rh1–C17": 2.11, "C15–C17": 1.44, "Rh1–C19": 2.15, "C17–C19": 1.43, "C19–C21": 1.51, "C21–C24": 1.54, "Rh1–C27": 2.15, "C15–C27": 1.43, "C24–C27": 1.51}, "bader_charge_e": 0.16, "bader_charges_e": {"Rh1": 0.45, "C2": -0.08, "C6": -0.09, "C7": -0.14, "C9": -0.13, "C11": -0.15, "C13": -0.16, "C15": -0.08, "C17": -0.08, "C19": -0.06, "C21": 0.06, "C24": 0.06, "C27": -0.07}, "work_function_eV": {"clean": 5.42, "with_it": 3.8}, "d_band_centre_of_the_bonded_atoms_when_clean_eV": -1.77, "largest_move_of_a_slab_atom_Å": 0.15, "wavenumbers_cm-1": "825i 25 32 47 55 73 89 94 115 130 168 185 242 276 293 319 325 361 364 436 462 470 512 550 565 588 620 707 736 749 773 777 807 814 823 831 841 860 869 891 920 947 948 978 996 1001 1003 1044 1052 1106 1117 1130 1150 1166 1199 1222 1251 1258 1284 1301 1303 1323 1366 1392 1406 1409 1415 1447 1448 1842 2900 2913 2950 2959 2978 3038 3040 3045 3070 3081 3083 3094 3099 3115", "structure_Å": "Rh1 0.00 0.00 4.22; C2 -0.10 -2.70 2.41; H3 0.70 -3.06 3.08; H4 0.44 -3.67 1.51; H5 -1.07 -3.09 2.74; C6 -0.07 -1.22 2.32; C7 -1.25 -0.35 2.21; H8 -2.25 -0.65 2.53; C9 -0.78 1.05 2.24; H10 -1.41 1.89 2.53; C11 0.68 1.02 2.35; H12 1.33 1.87 2.53; C13 1.12 -0.38 2.26; H14 2.13 -0.72 2.51; C15 -0.86 -0.39 6.11; H16 -1.94 -0.54 6.20; C17 -0.29 0.93 6.09; H18 -0.91 1.82 6.17; C19 1.11 0.97 5.78; H20 1.53 1.95 5.54; C21 2.07 -0.04 6.35; H22 3.00 -0.03 5.76; H23 2.36 0.27 7.37; C24 1.46 -1.46 6.36; H25 2.07 -2.15 5.76; H26 1.45 -1.88 7.38; C27 0.05 -1.45 5.81; H28 -0.39 -2.43 5.60; Rh(s) -0.14 -2.96 0.15; Rh(s) -1.53 -0.61 0.03; Rh(s) -0.15 1.72 0.13; Rh(s) 1.26 -0.61 0.03"}}, "notes": ["Rh(MeCp)(chd)* is taken as it lands from the gas, with no full bond from its Rh to the slab. A form with one may be much lower, and may be the one in which it lands on another face.", "Whatever has over nine atoms other than H is in a wider cell than the rest. Each energy is taken against its own cell's clean slab.", "In RPBE the reactant lies above the free molecule at this structure, so that method's rates here mean little."], "doubts": ["Some of these results are doubtful; see the notes after them."], "notes_on_the_results": {"doubts": ["Rh(cyclo[C(CH2)CHCHCHCH])(chd)* has a ring that lies on the slab, and holds its Rh by only one carbon, so it's well on the way to splitting."]}, "run_times": ["a search for a fragment's poses with the learned potential PET-MAD (128 atoms): 1,132 s on 16 vCPUs (AMD EPYC).", "a search for a step's saddles with the learned potential PET-MAD (128 atoms): 939 s on 16 vCPUs (AMD EPYC).", "rev-vdW-DF2 search for a saddle and its ends in our DFT code, with the learned potential PET-MAD choosing the steps (128 atoms): 2,253 s on 16 vCPUs (AMD EPYC).", "rev-vdW-DF2 relaxation of a slab in our DFT code (100 atoms): 59 s on 16 vCPUs (AMD EPYC).", "rev-vdW-DF2 single point on a slab in our DFT code, with a search for lower electronic states, 3 runs (100 to 128 atoms): 39 to 1,313 s each on 16 vCPUs (AMD EPYC, Intel Xeon).", "r²SCAN+rVV10 single point on a slab in our DFT code, with a search for lower electronic states, 2 runs (100 to 128 atoms): 298 to 938 s each on 16 vCPUs (AMD EPYC, Intel Xeon).", "optB88-vdW single point on a slab in our DFT code, with a search for lower electronic states, 2 runs (100 to 128 atoms): 86 to 167 s each on 16 vCPUs (AMD EPYC, Intel Xeon).", "RPBE single point on a slab in our DFT code, with a search for lower electronic states, 2 runs (100 to 128 atoms): 68 to 112 s each on 16 vCPUs (AMD EPYC).", "searches for saddles and their ends with a learned potential, and not DFT (128 atoms): 8 s on one shared H100.", "rev-vdW-DF2 force constants of an adsorbate by finite differences in our DFT code, 5 runs (128 atoms): 1,336 to 6,116 s each on 16 vCPUs (AMD EPYC, Intel Xeon)."]}